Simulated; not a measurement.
{"formula": "C18H24K2O8S2", "space_group": "P-1", "property": "refractive index and optical absorption", "method": {"name": "r²SCAN+rVV10 by independent particles, moved to HSE06's gap, without excitons, local fields, phonons or spin–orbit coupling", "program": "dft", "known_error": "In our tests on 54 crystals with direct gaps over 1.2 eV, it missed the refractive index measured below the gap by 3% on average, while Abbe numbers were about a quarter too high, and absorption near the edge was often only half the measured."}, "notes": ["Local fields, which are strong in a molecule or a molecular ion, would lower the index most along its bonds, and can halve the birefringence, though they hardly changed a carbonate's.", "Coordinates of k are in the reciprocal axes of the conventional cell.", "The remaining notes are on the crystal's structure and ground state.", "The gap in r²SCAN+rVV10 is typically 20 to 30% too narrow, by our tests."], "caution": "The crystal's structure or ground state is in some doubt; see the notes after the results.", "structure": {"cell": {"a": 5.553, "b": 6.582, "c": 14.994, "alpha": 82.24, "beta": 81.72, "gamma": 74.7}, "sites": [["K", "2i", 0.1575, 0.2075, 0.4915], ["H", "2i", 0.0628, 0.4457, 0.2459], ["H", "2i", 0.024, 0.6665, 0.0884], ["H", "2i", 0.0977, 0.9478, 0.3143], ["H", "2i", 0.2461, 0.2698, 0.1057], ["H", "2i", 0.2601, 0.0286, 0.0063], ["H", "2i", 0.2457, 0.6562, 0.9926], ["H", "2i", 0.2794, 0.7699, 0.3672], ["H", "2i", 0.2982, 0.0999, 0.8424], ["H", "2i", 0.3466, 0.7321, 0.1802], ["H", "2i", 0.4509, 0.4892, 0.1333], ["H", "2i", 0.4834, 0.9243, 0.7059], ["H", "2i", 0.4355, 0.2935, 0.9186], ["C", "2i", 0.0133, 0.9254, 0.8792], ["C", "2i", 0.0183, 0.6701, 0.7755], ["C", "2i", 0.0848, 0.2289, 0.1468], ["C", "2i", 0.0958, 0.9688, 0.0356], ["C", "2i", 0.1844, 0.7277, 0.0564], ["C", "2i", 0.2193, 0.9786, 0.8248], ["C", "2i", 0.2242, 0.7244, 0.7234], ["C", "2i", 0.3253, 0.8793, 0.7476], ["C", "2i", 0.397, 0.6604, 0.1163], ["O", "2i", 0.191, 0.9201, 0.3659], ["O", "2i", 0.2045, 0.4685, 0.6087], ["O", "2i", 0.337, 0.7913, 0.5511], ["O", "2i", 0.3813, 0.4943, 0.3674], ["S", "2i", 0.3554, 0.611, 0.6211]], "relaxed_in": "r²SCAN+rVV10", "starting_structure": "a measured one from the Crystallography Open Database"}, "values": {"refractive_index_at_long_wavelengths": 1.68, "electronic_permittivity": 2.81, "refractive_index_at_589_nm": 1.71, "refractive_index_at_589_nm_by_polarisation": {"at 58° from c": 1.57, "at 33° from a": 1.75, "at 32° from c": 1.8}, "birefringence_at_long_wavelengths": 0.199, "birefringence_at_589_nm": 0.229, "abbe_number": 32, "onset_of_direct_absorption_at_1_per_μm_eV": 5.16, "onset_above_band_gap_eV": 0.03, "onset_of_direct_absorption_at_10_per_μm_eV": 5.16, "direct_absorption_at_589_nm_per_μm": 0, "efficiency_of_an_ideal_solar_cell_0.5_μm_thick_by_direct_absorption_percent": 0.0}, "ground_state": {"method": "r²SCAN+rVV10", "program": "dft", "energy_above_hull_meV_per_atom": 119, "magnetic_order": "none"}, "notes_on_the_results": {"notes": ["Every transition is moved up by 0.82 eV, which makes the least direct gap 5.16 eV, as in HSE06. The band gap in HSE06 is 5.13 eV, and without phonons nothing is absorbed between the two.", "The transition across r²SCAN+rVV10's least direct gap, at the zone-boundary point k = (0.5, 0.5, 0), is allowed: its Kane energy 2|p|²/m is 1.92 eV, as a mean over polarisations.", "Some polarisation reaches 1 per μm at 5.16 eV, and at 5.82 eV all of them do, a spread of 0.65 eV. The first polarisation lies at 31° from c and the last at 55° from c, 83° apart.", "Up to 12 eV, the mean ε₂, smoothed, has peaks of 2.6 at 5.3 eV, 3.9 at 6.1 eV and 2.9 at 11.1 eV.", "The onsets share the error of HSE06's gap. In our tests on crystals other than halides to which it gave 4 to 6 eV, HSE06 missed 14 measured band gaps by 0.4 eV on average, nearly always too narrow, and 28 edges of absorption by as much, either way.", "The remaining notes are on the crystal's structure and ground state.", "Its volume ends 8% smaller than in the measured structure from which it began."]}, "run_times": {"this_property": ["HSE06 single point with band energies (54 atoms, 12 k-points, bands at 7 k-points): 53 s on 16 vCPUs (AMD EPYC).", "r²SCAN+rVV10 single point with independent-particle optics, 2 runs (54 atoms, 40 k-points): 30 s (1 k-point for the optics, 81 empty bands) and 5.8 min (128 empty bands) on 16 vCPUs (AMD EPYC).", "Together these used 1.9 vCPU-hours."]}}